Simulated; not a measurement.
{"formula": "SrBi6V4O20", "space_group": "P-1", "property": "refractive index and optical absorption", "method": {"name": "r²SCAN by independent particles, moved to HSE06's gap, without excitons, local fields, phonons or spin–orbit coupling", "program": "dft", "known_error": "In our tests on 54 crystals with direct gaps over 1.2 eV, it missed the refractive index measured below the gap by 3% on average, while Abbe numbers were about a quarter too high, and absorption near the edge was often only half the measured."}, "notes": ["If p, d or f levels of Bi form a band edge, spin–orbit coupling mixes them, which can brighten a weak or forbidden transition, though not one that parity forbids, and can shrink the spread between polarisations.", "The onsets share the error of HSE06's gap. In our tests on 35 oxides of early transition metals to which it gave over 4 eV, HSE06's gap was always wider than the measured one, mostly an edge of absorption, by 1.0 eV on average.", "Coordinates of k are in the reciprocal axes of the conventional cell.", "The remaining notes are on the crystal's structure and ground state.", "With spin–orbit coupling a gap in r²SCAN is usually too narrow, so it needn't be nearer the real one than the gap without."], "caution": "Some of these results are doubtful; see the notes after them.", "structure": {"cell": {"a": 7.149, "b": 7.95, "c": 9.384, "alpha": 106.65, "beta": 93.75, "gamma": 112.68}, "sites": [["Sr", "1a", 0, 0, 0], ["Bi", "2i", 0.2008, 0.7104, 0.6705], ["Bi", "2i", 0.3438, 0.1264, 0.519], ["Bi", "2i", 0.4235, 0.7913, 0.0713], ["V", "2i", 0.0533, 0.275, 0.7596], ["V", "2i", 0.3446, 0.3945, 0.2607], ["O", "2i", 0.0529, 0.791, 0.4258], ["O", "2i", 0.1059, 0.2439, 0.2741], ["O", "2i", 0.1296, 0.8314, 0.1447], ["O", "2i", 0.1692, 0.5254, 0.837], ["O", "2i", 0.2318, 0.1804, 0.7575], ["O", "2i", 0.3345, 0.9097, 0.8959], ["O", "2i", 0.3541, 0.3048, 0.0751], ["O", "2i", 0.3745, 0.6313, 0.3143], ["O", "2i", 0.4453, 0.9636, 0.6281], ["O", "2i", 0.4691, 0.6257, 0.6305]], "relaxed_in": "r²SCAN", "starting_structure": "a calculated one from the Materials Project"}, "values": {"refractive_index_at_long_wavelengths": 2.21, "electronic_permittivity": 4.88, "refractive_index_at_589_nm": 2.29, "refractive_index_at_589_nm_by_polarisation": {"at 35° from b": 2.24, "at 53° from c": 2.3, "at 33° from a": 2.32}, "birefringence_at_long_wavelengths": 0.064, "birefringence_at_589_nm": 0.076, "abbe_number": 21, "onset_of_direct_absorption_at_1_per_μm_eV": 4.14, "onset_above_band_gap_eV": 0.11, "onset_of_direct_absorption_at_10_per_μm_eV": 4.37, "direct_absorption_at_589_nm_per_μm": 0, "efficiency_of_an_ideal_solar_cell_0.5_μm_thick_by_direct_absorption_percent": 0.0}, "ground_state": {"method": "r²SCAN", "program": "dft", "energy_above_hull_meV_per_atom": 0, "magnetic_order": "none"}, "notes_on_the_results": {"notes": ["Every transition is moved up by 0.90 eV, which makes the least direct gap 4.14 eV, as in HSE06. The band gap in HSE06 is 4.04 eV, and without phonons nothing is absorbed between the two.", "The transition across r²SCAN's least direct gap, at a point near k = (0.24, 0.1, −0.33), is weak: its Kane energy 2|p|²/m is 0.11 eV, as a mean over polarisations. The first transition at that point whose mean Kane energy is 1 eV or more lies 1.54 eV higher.", "Some polarisation reaches 1 per μm at 4.14 eV, and at 4.30 eV all of them do, a spread of 0.16 eV. The first polarisation lies at 48° from c and the last at 26° from b, 89° apart.", "Up to 11 eV, the mean ε₂, smoothed, has a peak of 8.1 at 7.6 eV.", "Spin–orbit coupling, which is left out, narrows the least direct gap by 0.30 eV, and may move the onsets by as much.", "The remaining notes are on the crystal's structure and ground state.", "The ground state's band edges weren't searched for again with spin–orbit coupling, so its gap with that may be too wide.", "Without spin–orbit coupling, a wide gap in r²SCAN of an oxide of Bi is typically within about 10% of the measured edge of absorption."]}, "run_times": {"this_property": ["HSE06 single point with band energies (31 atoms, 18 k-points, bands at 4 k-points): 53 s on 16 vCPUs (AMD EPYC).", "r²SCAN single point with independent-particle optics, 2 runs (31 atoms, 48 k-points): 41 s (1 k-point for the optics, 75 empty bands) and 12 min (122 empty bands) on 16 vCPUs (AMD EPYC).", "Together these used 3.7 vCPU-hours."]}}